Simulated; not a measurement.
{"material": "amorphous SiO₂/largely crystalline HfO₂ with an oxide layer of 75% Zr and 25% Ca", "family": "dipole layers between amorphous silica and largely crystalline hafnia", "design": {"dopant": "Zr", "codopant": "Ca", "share": 25}, "added_cations_1e14_per_cm2": {"Ca": 1.81, "Zr": 5.44}, "method": "Learned potentials made this structure. NEP89 quenched the two films, and PET-MAD relaxed them, and then, with every mass set to 25 u, melted the middle of the stack at 5000 K, held it at 3200 K for 4.5 ps, cooled it to 1400 K in 9 ps and then to 100 K, and relaxed it. r²SCAN at 500 eV (PAW, Γ point, dipole correction) then relaxed it for up to 12 steps, towards 0.12 eV/Å. Atoms tagged 0 stayed where the potentials put them, and those tagged 2 moved as one body. The undoped stacks' and crystalline oxides' values were calculated beforehand in the DFT code, with the same PAW files. A threshold shift is the vacuum step of a blank, which is the same stack with a layer of HfO₂, less this stack's.", "check_against_measurements": "This method missed its check: for six elements, differences between mean shifts were 0.32 V off, where 0.25 was allowed and predicting no change gives 0.44. That supports a large change's direction, and not its size. The other quantities are unchecked. No measured shift was compared for Ca. No measured shift was compared for Zr.", "limits": "There is no silicon channel, gate metal or fixed charge, and the layer was put at the interface by hand. The potentials have no explicit long-range electrostatics. PET-MAD's energies favour large dipoles more than r²SCAN's do, so it probably exaggerates differences between layers. The slab's free faces can set its gap. The melt's height is fixed by an assumed volume for each oxide, which the added thickness mostly repeats.", "note": "This is one small glass. Its step scatters from glass to glass by 0.6 to 1.2 V, depending on the layer, so only the mean of many is a prediction. A state's shares are as the DFT code divides it among the atoms, and another division would give other shares.", "zero_of_the_shifts": "The blank only adds HfO₂ to HfO₂, which should shift nothing, yet its vacuum step lies 0.26 ± 0.05 V from that of the stack with no layer, for an unknown cause. So the zero of these shifts is unsure by about that much, and those from the blank were mostly more negative than the measured ones.", "threshold_shift_of_all_cells_V": {"mean": -0.308, "standard_error": 0.065, "cells": 126, "mean_from_the_stack_with_no_layer": -0.053}, "r2SCAN": {"vacuum_step_hafnia_less_silica_eV": -0.738, "slab_gap_eV": 4.165, "highest_filled_state_shares": {"O": 0.94, "Si": 0.0, "Hf": 0.04, "Zr": 0.02, "Ca": 0.0}, "lowest_empty_state_shares": {"O": 0.39, "Si": 0.03, "Hf": 0.09, "Zr": 0.49, "Ca": 0.01}, "threshold_shift_V": -0.632, "largest_force_left_eV_per_angstrom": 0.324, "dopants": {"Ca": {"effective_coordination_number": 5.21, "oxygen_bond_angstrom": 2.311, "share_of_its_oxygens_on_Si": 0.27, "share_of_its_oxygens_on_Hf": 0.55}, "Zr": {"effective_coordination_number": 5.22, "oxygen_bond_angstrom": 2.075, "share_of_its_oxygens_on_Si": 0.31, "share_of_its_oxygens_on_Hf": 0.58}}, "Si_O_Si_bridges": 41, "oxygens_on_one_Si": 14, "O_O_bonds": 0}, "structure_from_the_learned_potentials": {"cell_angstrom": [10.5, 10.5, 29.0], "elements": "O O Si O O O O Si Si O O Si O O O Si O O Si Si Si O O Si O O O Si O O Si Si O O O O O Si Si O O O Si Si O O Si O O Si O O O O O O O O O Si O Si Si O O O O Si Si O O Si Hf O O O Hf Hf O O O Hf O Hf O Hf Hf O O Hf Hf O O O O Hf O O O O Hf Hf O Hf Hf O O O O O O O O O Hf Hf Hf Hf O O O O O Hf O O Hf O O O O Hf O O O Hf Hf O O O Hf O O O O O O O O O Zr O O O Zr Ca Zr O O Zr O O Ca Zr Zr O", "tags": "1000101110101100011011011111001100111011010100010001010111100101000010001122121211112122222221222112121221121122111212221221111111121222112212211111111111111111111111", "positions_angstrom": [[9.521, 2.477, 10.861], [0.514, 7.755, 7.993], [7.578, 5.099, 6.031], [5.448, 2.96, 7.386], [8.118, 8.928, 9.279], [6.96, 9.418, 5.814], [0.286, 1.852, 20.429], [8.445, 3.592, 11.521], [2.633, 0.542, 9.452], [1.35, 4.02, 5.447], [4.73, 9.379, 12.55], [0.034, 3.964, 6.431], [1.253, 1.314, 9.839], [3.659, 4.662, 14.208], [3.249, 5.728, 5.677], [6.077, 6.374, 8.285], [7.47, 6.648, 5.458], [9.77, 6.247, 9.618], [10.129, 1.169, 10.089], [3.808, 7.034, 6.441], [5.887, 4.547, 10.45], [7.315, 3.775, 10.347], [5.039, 7.69, 5.612], [2.004, 8.893, 14.845], [0.747, 6.862, 11.68], [8.227, 1.988, 19.978], [7.295, 10.272, 10.996], [2.579, 4.138, 13.114], [6.71, 7.757, 7.718], [0.316, 5.029, 7.623], [6.736, 9.828, 9.442], [4.193, 9.036, 11.046], [4.504, 6.445, 7.815], [2.979, 3.756, 7.518], [7.749, 3.125, 12.898], [3.278, 10.446, 10.871], [9.677, 1.861, 15.061], [4.164, 3.02, 8.342], [9.723, 6.494, 11.215], [9.905, 10.292, 10.969], [4.05, 3.232, 5.194], [1.934, 6.085, 9.478], [5.555, 2.891, 5.779], [8.642, 9.277, 10.79], [9.461, 0.794, 8.625], [3.743, 1.508, 8.751], [9.966, 0.881, 7.096], [5.292, 9.117, 9.837], [0.534, 10.145, 6.783], [2.902, 4.169, 5.927], [2.411, 9.718, 8.522], [6.087, 6.065, 9.858], [6.595, 4.036, 5.267], [5.484, 4.659, 11.989], [0.008, 2.388, 6.819], [8.393, 9.083, 20.134], [3.286, 7.691, 11.063], [2.65, 5.132, 11.827], [8.881, 7.867, 11.572], [0.559, 6.25, 8.634], [9.084, 4.483, 5.866], [7.25, 5.854, 18.847], [1.488, 8.949, 7.437], [4.669, 3.814, 9.657], [8.576, 0.774, 6.286], [6.12, 1.372, 5.604], [6.996, 5.216, 7.567], [7.029, 0.372, 6.54], [2.193, 6.459, 11.046], [2.605, 8.134, 6.551], [6.599, 0.377, 8.164], [6.583, 7.89, 6.094], [2.846, 2.576, 17.908], [3.292, 9.102, 20.009], [6.57, 5.549, 23.798], [1.651, 0.301, 21.992], [7.415, 2.534, 18.09], [2.762, 9.048, 22.273], [7.283, 4.504, 17.977], [9.428, 3.8, 21.793], [1.284, 3.624, 18.744], [1.734, 5.573, 18.405], [8.115, 5.639, 20.184], [10.363, 6.914, 15.957], [4.128, 2.051, 23.762], [1.873, 9.197, 18.307], [0.176, 0.298, 23.379], [4.181, 0.302, 21.798], [9.376, 2.051, 23.753], [2.765, 2.051, 22.282], [8.012, 5.548, 22.27], [9.375, 5.554, 23.749], [6.572, 9.044, 23.798], [3.439, 0.214, 17.9], [1.319, 2.049, 23.806], [5.427, 0.295, 23.382], [4.178, 3.798, 21.798], [5.761, 6.388, 19.043], [5.515, 1.625, 13.516], [6.897, 3.796, 21.991], [4.128, 7.199, 19.69], [5.425, 7.296, 23.376], [4.252, 10.436, 14.999], [5.426, 3.797, 23.383], [8.014, 2.048, 22.275], [6.024, 7.347, 16.142], [3.205, 1.89, 19.924], [1.648, 3.799, 21.992], [3.387, 4.511, 17.761], [6.94, 1.807, 16.327], [9.426, 7.298, 21.786], [6.898, 0.297, 21.988], [0.429, 7.5, 17.85], [0.116, 5.618, 19.688], [10.464, 0.878, 16.642], [0.173, 3.799, 23.381], [7.411, 8.885, 17.205], [2.762, 5.551, 22.276], [1.318, 5.551, 23.8], [9.43, 0.303, 21.791], [5.844, 9.662, 18.159], [4.176, 7.296, 21.792], [6.571, 2.045, 23.802], [4.471, 0.426, 19.67], [6.198, 4.714, 15.093], [0.901, 7.73, 14.556], [9.722, 0.247, 19.729], [5.653, 1.705, 18.67], [8.134, 7.102, 18.188], [2.882, 5.786, 20.151], [6.525, 7.368, 13.545], [0.173, 7.298, 23.373], [2.078, 10.023, 13.686], [1.645, 7.299, 21.981], [4.128, 9.047, 23.748], [8.012, 9.048, 22.268], [5.208, 0.731, 16.631], [6.666, 9.845, 15.521], [6.896, 7.298, 21.98], [1.32, 9.046, 23.798], [9.652, 7.424, 19.69], [9.377, 9.049, 23.743], [4.126, 5.551, 23.753], [1.352, 9.644, 16.225], [9.472, 2.513, 17.771], [0.992, 5.249, 16.47], [8.62, 7.871, 15.728], [1.085, 4.007, 13.702], [3.39, 7.998, 15.067], [3.187, 2.648, 12.771], [5.416, 3.615, 13.631], [8.904, 10.26, 17.631], [3.015, 7.368, 18.009], [1.36, 2.351, 16.405], [7.37, 6.322, 14.933], [4.204, 5.756, 16.127], [0.108, 3.683, 15.35], [9.13, 5.099, 11.822], [9.247, 5.316, 15.201], [5.297, 8.617, 14.556], [0.484, 8.997, 19.858], [4.153, 2.347, 16.373], [7.675, 1.242, 14.196], [3.686, 0.691, 13.21], [10.066, 3.445, 19.749], [0.855, 0.473, 18.406]]}, "structure_after_r2SCAN": {"cell_angstrom": [10.5, 10.5, 29.0], "elements": "O O Si O O O O Si Si O O Si O O O Si O O Si Si Si O O Si O O O Si O O Si Si O O O O O Si Si O O O Si Si O O Si O O Si O O O O O O O O O Si O Si Si O O O O Si Si O O Si Hf O O O Hf Hf O O O Hf O Hf O Hf Hf O O Hf Hf O O O O Hf O O O O Hf Hf O Hf Hf O O O O O O O O O Hf Hf Hf Hf O O O O O Hf O O Hf O O O O Hf O O O Hf Hf O O O Hf O O O O O O O O O Zr O O O Zr Ca Zr O O Zr O O Ca Zr Zr O", "tags": "1000101110101100011011011111001100111011010100010001010111100101000010001122121211112122222221222112121221121122111212221221111111121222112212211111111111111111111111", "positions_angstrom": [[9.628, 2.614, 10.738], [0.514, 7.755, 7.993], [7.578, 5.099, 6.031], [5.448, 2.96, 7.386], [8.199, 8.944, 9.216], [6.96, 9.418, 5.814], [0.664, 1.796, 19.859], [8.532, 3.671, 11.475], [2.65, 0.538, 9.432], [1.35, 4.02, 5.447], [4.931, 9.324, 12.296], [0.034, 3.964, 6.431], [1.282, 1.314, 9.813], [3.707, 4.615, 14.124], [3.249, 5.728, 5.677], [6.077, 6.374, 8.285], [7.47, 6.648, 5.458], [9.77, 6.247, 9.602], [10.159, 1.244, 10.056], [3.808, 7.034, 6.441], [5.898, 4.514, 10.508], [7.371, 3.815, 10.334], [5.039, 7.69, 5.612], [2.369, 8.646, 14.405], [0.825, 6.848, 11.595], [8.636, 1.934, 19.374], [7.294, 10.237, 10.932], [2.66, 4.071, 13.019], [6.71, 7.757, 7.718], [0.316, 5.029, 7.623], [6.77, 9.779, 9.379], [4.251, 8.966, 10.884], [4.504, 6.445, 7.815], [2.979, 3.756, 7.518], [8.01, 3.135, 12.872], [3.362, 10.4, 10.777], [10.016, 1.635, 14.715], [4.164, 3.02, 8.342], [9.781, 6.549, 11.185], [9.879, 10.413, 10.99], [4.05, 3.232, 5.194], [1.958, 6.052, 9.409], [5.555, 2.891, 5.779], [8.69, 9.326, 10.733], [9.461, 0.794, 8.625], [3.743, 1.508, 8.751], [9.966, 0.881, 7.096], [5.33, 9.038, 9.664], [0.534, 10.145, 6.783], [2.902, 4.169, 5.927], [2.411, 9.718, 8.522], [6.064, 6.034, 9.859], [6.595, 4.036, 5.267], [5.537, 4.485, 12.051], [0.008, 2.388, 6.819], [8.808, 9.015, 19.616], [3.339, 7.64, 10.952], [2.733, 5.071, 11.721], [9.01, 7.957, 11.529], [0.559, 6.25, 8.634], [9.084, 4.483, 5.866], [7.668, 5.914, 18.353], [1.488, 8.949, 7.437], [4.696, 3.786, 9.658], [8.576, 0.774, 6.286], [6.12, 1.372, 5.604], [6.996, 5.216, 7.567], [7.029, 0.372, 6.54], [2.26, 6.4, 10.972], [2.605, 8.134, 6.551], [6.599, 0.377, 8.164], [6.583, 7.89, 6.094], [3.262, 2.548, 17.406], [3.731, 9.092, 19.527], [7.02, 5.517, 23.307], [2.101, 0.269, 21.501], [7.744, 2.649, 17.588], [3.212, 9.016, 21.783], [7.379, 4.579, 17.524], [9.878, 3.768, 21.303], [1.758, 3.554, 18.317], [2.164, 5.501, 17.972], [8.554, 5.617, 19.663], [10.602, 6.81, 15.658], [4.578, 2.019, 23.272], [2.291, 9.135, 17.926], [0.626, 0.266, 22.889], [4.631, 0.27, 21.307], [9.826, 2.019, 23.263], [3.215, 2.019, 21.792], [8.462, 5.516, 21.78], [9.825, 5.522, 23.259], [7.021, 9.012, 23.308], [3.828, 0.277, 17.433], [1.769, 2.017, 23.316], [5.876, 0.264, 22.892], [4.628, 3.766, 21.308], [6.298, 6.699, 18.611], [5.731, 1.488, 13.254], [7.347, 3.765, 21.501], [4.55, 7.199, 19.235], [5.875, 7.264, 22.886], [4.468, 10.274, 14.743], [5.876, 3.765, 22.893], [8.464, 2.016, 21.785], [6.417, 7.392, 15.742], [3.6, 1.873, 19.466], [2.098, 3.767, 21.502], [3.809, 4.467, 17.281], [7.299, 1.885, 15.833], [9.876, 7.266, 21.296], [7.348, 0.266, 21.498], [0.862, 7.489, 17.454], [0.582, 5.574, 19.278], [11.05, 0.532, 16.002], [0.623, 3.767, 22.891], [7.814, 8.876, 16.714], [3.212, 5.519, 21.786], [1.768, 5.52, 23.31], [9.88, 0.271, 21.301], [6.287, 9.786, 17.661], [4.626, 7.264, 21.302], [7.021, 2.013, 23.312], [4.892, 0.464, 19.177], [6.373, 4.785, 14.875], [1.224, 7.512, 14.253], [10.104, 0.214, 19.214], [5.924, 1.836, 18.106], [8.674, 7.029, 17.622], [3.367, 5.736, 19.674], [6.77, 7.297, 13.124], [0.623, 7.266, 22.883], [2.309, 9.84, 13.319], [2.095, 7.267, 21.491], [4.578, 9.015, 23.258], [8.462, 9.016, 21.778], [5.616, 0.72, 16.142], [7.015, 9.875, 15.078], [7.346, 7.266, 21.49], [1.77, 9.014, 23.308], [10.112, 7.383, 19.228], [9.827, 9.018, 23.253], [4.576, 5.52, 23.263], [1.846, 9.434, 15.807], [9.764, 3.059, 17.236], [1.22, 5.157, 16.17], [8.946, 7.866, 15.195], [1.155, 3.901, 13.535], [3.766, 7.803, 14.544], [3.312, 2.577, 12.705], [5.41, 3.421, 13.795], [9.341, 10.252, 17.075], [3.434, 7.329, 17.55], [1.712, 2.18, 16.013], [7.653, 6.227, 14.491], [4.535, 5.91, 15.78], [0.174, 3.548, 15.238], [9.124, 5.216, 11.84], [9.449, 5.241, 14.967], [5.647, 8.574, 14.154], [0.924, 8.974, 19.455], [4.542, 2.368, 15.669], [8.013, 1.137, 13.744], [3.892, 0.638, 13.001], [10.476, 3.447, 19.238], [1.192, 0.37, 17.873]]}, "run_times": ["melt and quench of 2 cells with the learned potential PET-MAD, 64 runs (166 atoms): 1,982 to 6,646 s each on 4 vCPUs (AMD EPYC, Intel Xeon).", "r²SCAN relaxation, 126 runs (166 atoms): 110 to 870 s each on 16 vCPUs (AMD EPYC, Intel Xeon).", "HSE06 single point, 4 runs (166 atoms): 451 to 991 s each on 16 vCPUs (AMD EPYC, Intel Xeon)."]}